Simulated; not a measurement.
{"material": "amorphous Hf₄₁Si₃₂Al₂₇ oxide", "family": "amorphous high-κ oxides", "design": {"base": "Hf", "second": "Al", "second_percent": 27, "third": "Si", "third_percent": 32, "fourth": null, "fourth_percent": 0, "nitrogen": 0}, "nominal_atomic_percent": {"Al": 9.42, "Hf": 14.31, "O": 65.1, "Si": 11.17}, "method": "The learned potential PET-MAD-S 1.6 cooled 6 melts of about 101 atoms (starting temperature 4200 to 4500 K) at 92 to 98 K/ps, with its pressure corrected to DFT's, to 45% of their starting temperature, and then to 300 K in a few ps. r²SCAN+rVV10 then relaxed each glass's atoms and volume at 0 K. Springs kept the hot anions from pairing. So fast a quench leaves more disorder than a real glass has, and the composition may really crystallise or unmix. VASP then calculated the cells in r²SCAN+rVV10 at one k-point, without spin. A cell counts as relaxed if no force is over 0.15 eV/Å. A learned potential proposes how the ions follow a strain or a field, and directions in which it slides are pinned. That can leave one cell's modulus a fifth too high. The moduli are Voigt's averages, an upper bound. Neighbours are counted within 1.32 times the cation's usual distance to its three nearest anions, and their means are over the cations. The mean bond length averages each kind of bond's median. The formation energy is from the elements' crystals and molecules, whose runs had their own cutoff and k-meshes, with no correction. The electrons' responses are plain r²SCAN's. The spectrum is of independent electrons on a finer mesh, with the empty bands raised by HSE06's shift. Tauc's line is fitted where α is 30,000 to 200,000 per cm, and no gap is given where it ends well below the cells' lowest transitions. The index is at 633 nm, from ε∞ in a finite field, with that spectrum's dispersion.", "check_against_measurements": {"summary": "Against measurements on dense films and bulk glasses of oxides and oxynitrides, this method's mean error, and its root-mean-square error in a change, were: density 1% low and 5% (45 cases); Young's modulus 18% low and 21% (29 cases); index 1% high and 3% (34 cases); dielectric constant κ 3% low and 37% (76 cases); Tauc gap 13% low and 23% (31 cases, and 1 with no value). Over amorphous materials of all sorts, they were 1% high and 2% for 50 bond lengths, and 1% high and 13% for 53 coordination numbers. No formation energy or thermal conductivity was compared.", "properties": {"density": {"bar": "met", "least_change_taken_as_resolved": "12%"}, "Young's modulus": {"bar": "missed, with an error in a change of 21% (23% among films), against a bar of 11% and 64% for predicting no change", "least_change_taken_as_resolved": "26%"}, "refractive index": {"bar": "missed, with an error in a change of 4.1% among films, against a bar of 3.5% and 19% for predicting no change", "least_change_taken_as_resolved": "7%"}, "dielectric constant κ": {"bar": "missed, with an error in a change of 37% (45% among films), against a bar of 15% and 90% for predicting no change", "least_change_taken_as_resolved": "57%"}, "Tauc gap": {"bar": "missed, with an error in a change of 23%, against a bar of 9% and 39% for predicting no change", "least_change_taken_as_resolved": "26%"}, "mean bond length": {"bar": "missed, with an error in a change of 2.7% among films, against a bar of 2% and 22% for predicting no change", "least_change_taken_as_resolved": "4%"}, "mean coordination number": {"bar": "missed, with an error in a change of 13% (15% among films), against a bar of 10% and 69% for predicting no change", "least_change_taken_as_resolved": "17%"}}}, "density_g_per_cm3": {"mean": 5.42, "standard_error": 0.096, "cells": 6}, "youngs_modulus_gpa": {"mean": 110.316, "standard_error": 6.619, "cells": 5}, "refractive_index": {"mean": 1.777, "standard_error": 0.017, "cells": 4}, "static_dielectric_constant": {"mean": 9.428, "standard_error": 0.467, "cells": 4}, "tauc_gap_ev": {"mean": 5.836, "standard_error": 0.118, "cells": 4}, "mean_coordination": {"mean": 4.995, "standard_error": 0.057, "cells": 6}, "mean_bond_length_angstrom": {"mean": 1.907, "standard_error": 0.007, "cells": 6}, "formation_energy_ev_per_atom": {"mean": -3.312, "standard_error": 0.008, "cells": 6}, "reuss_lower_bound_on_youngs_modulus_gpa": 99.207, "neighbours": {"Al": {"O": {"number": 4.379, "median_distance_angstrom": 1.798}}, "Hf": {"O": {"number": 6.174, "median_distance_angstrom": 2.099}}, "O": {"Al": {"number": 0.646, "median_distance_angstrom": 1.798}, "Hf": {"number": 1.351, "median_distance_angstrom": 2.099}, "Si": {"number": 0.684, "median_distance_angstrom": 1.63}}, "Si": {"O": {"number": 4.015, "median_distance_angstrom": 1.63}}}, "spectrum": {"note": "Near and below the gap it includes the defect states that so fast a quench leaves.", "photon_energy_ev": [4.8, 5.3, 5.8, 6.3, 6.8, 7.3, 7.8, 8.3, 8.8], "epsilon_2": [0.0, 0.003, 0.032, 0.178, 0.595, 1.207, 2.048, 2.658, 2.877]}, "notes_on_the_results": {"remarks": ["Cell 1 gave no elastic constants. They came out unstable, which this method's noise can cause.", "HSE06's highest filled and lowest empty levels at Γ, which may be a defect's, lie 5.32, 5.77, 5.91, 5.32 eV apart in the cells. It puts the six levels on each side of the gap 1.16 eV further apart, on average, than r²SCAN does.", "Tauc's line is fitted to the cells' mean r²SCAN spectrum of independent electrons, raised by that much, where α is 30,000 to 200,000 cm⁻¹. α first reaches 10,000 cm⁻¹ at 6.00 eV and 100,000 cm⁻¹ at 6.85 eV.", "The cells' own indices are 1.824, 1.776, 1.753, 1.755, and those cells' mean density is 5.436 g/cm³."]}, "run_times": ["melt and quench on the learned potential PET-MAD-S 1.6 (with VASP's single points, to correct its pressure), 5 runs (98 to 103 atoms): 4,512 to 5,065 s each on 4 vCPUs (Intel Xeon).", "r²SCAN+rVV10 relaxation in VASP, 6 runs (98 to 103 atoms): 319 to 1,050 s each on 16 vCPUs (AMD EPYC).", "r²SCAN response to a field in VASP, 4 runs (98 to 103 atoms): 774 to 1,625 s each on 16 vCPUs (AMD EPYC, Intel Xeon).", "r²SCAN+rVV10 force constants in VASP, 4 runs (98 to 103 atoms): 567 to 991 s each on 16 vCPUs (AMD EPYC, Intel Xeon).", "r²SCAN+rVV10 elastic constants in VASP, with no result: 700 s on 16 vCPUs (AMD EPYC).", "HSE06 levels in VASP, 4 runs (98 to 103 atoms): 161 to 210 s each on 16 vCPUs (AMD EPYC, Intel Xeon).", "r²SCAN optical spectrum in VASP, 4 runs (98 to 103 atoms): 445 to 638 s each on 16 vCPUs (AMD EPYC, Intel Xeon).", "r²SCAN+rVV10 elastic constants in VASP, 5 runs (98 to 103 atoms): 703 to 1,421 s each on 16 vCPUs (AMD EPYC, Intel Xeon).", "melt and quench on the learned potential PET-MAD-S 1.6 (100 atoms): 4,104 s on 4 vCPUs (Intel Xeon)."]}